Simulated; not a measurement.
{"material": "amorphous Ge₄₅Sb₂₅Te₃₀", "family": "infrared chalcogenide glasses", "design": {"base": "Ge", "second": "Te", "second_percent": 30, "third": "Sb", "third_percent": 25, "fourth": null, "fourth_percent": 0}, "nominal_atomic_percent": {"Ge": 45.0, "Sb": 25.0, "Te": 30.0}, "method": "One cell of this glass, which learned potentials quenched from the melt and DFT then relaxed. One cell's values scatter about the glass's. The melts were cooled under a load, which was chosen to bring six trial glasses near their measured densities. So fast a quench leaves more disorder than a real glass has, and the composition may really crystallise or unmix. VASP then calculated the cells in r²SCAN+rVV10 at one k-point, without spin. A cell counts as relaxed if no force is over 0.15 eV/Å. A learned potential proposes how the ions follow a strain or a field, and directions in which it slides are pinned. That can leave one cell's modulus a fifth too high. The moduli are Voigt's averages, an upper bound. Neighbours are counted within 0.4 Å of the sum of their covalent radii but not across four-membered rings, and their means are over the atoms. The mean bond length averages each kind of bond's median. The formation energy is from the elements' crystals and molecules, whose runs had their own cutoff and k-meshes, with no correction. The electrons' responses are plain r²SCAN's. The spectrum is of independent electrons on a finer mesh, with the empty bands raised by HSE06's shift. Tauc's line is fitted where α is 100,000 to 400,000 per cm. The index is at 1550 nm, from that spectrum alone. The index leaves out the defects' absorption, below the Tauc gap or under 0.25 eV in r²SCAN. A nearly gapless cell's index can be a fifth from the others'.", "check_against_measurements": {"summary": "Against measurements on chalcogenide films and glasses, this method's mean error, and its root-mean-square error in a change, were: density 3% low and 4% (32 cases, and 1 with no value); Young's modulus 14% low and 20% (32 cases); index 7% high and 11% (18 cases); dielectric constant κ 4% high and 24% (8 cases, and 2 with no value); Tauc gap 22% low and 29% (27 cases). Over amorphous materials of all sorts, they were 1% high and 2% for 50 bond lengths, and 1% high and 13% for 53 coordination numbers. Between like materials the Tauc gap did no better than predicting no change. There were too few cases to judge dielectric constant κ. No formation energy or thermal conductivity was compared.", "properties": {"density": {"bar": "met", "least_change_taken_as_resolved": "10%"}, "Young's modulus": {"bar": "missed, with an error in a change of 20%, against a bar of 13% and 44% for predicting no change", "least_change_taken_as_resolved": "22%"}, "refractive index": {"bar": "missed, with an error in a change of 11%, against a bar of 3.5% and 22% for predicting no change", "least_change_taken_as_resolved": "13%"}, "mean bond length": {"bar": "missed, with an error in a change of 2.7% among films, against a bar of 2% and 22% for predicting no change", "least_change_taken_as_resolved": "4%"}, "mean coordination number": {"bar": "missed, with an error in a change of 13% (15% among films), against a bar of 10% and 69% for predicting no change", "least_change_taken_as_resolved": "17%"}}, "failed": {"Tauc gap, between like materials": "an error in a change of 29%, against a bar of 9% and 24% for predicting no change"}}, "atoms_in_the_cell": {"Ge": 46, "Sb": 26, "Te": 31}, "density_g_per_cm3": 5.611, "youngs_modulus_gpa": 33.633, "mean_coordination": 3.262, "mean_bond_length_angstrom": 2.687, "formation_energy_ev_per_atom": 0.109, "bulk_modulus_gpa": 27.786, "shear_modulus_gpa": 12.953, "failures": [], "structure_from_the_learned_potential": {"cubic_cell_side_angstrom": 14.502, "positions_angstrom": {"Ge": [[3.52, 6.29, 12.576], [3.264, 4.398, 7.907], [12.728, 1.986, 3.493], [8.003, 11.511, 2.767], [6.819, 11.798, 8.504], [1.459, 7.028, 8.979], [11.072, 11.101, 9.479], [10.108, 2.546, 7.9], [5.759, 10.971, 12.847], [6.141, 4.426, 0.22], [1.179, 10.067, 5.959], [8.92, 10.261, 0.739], [14.295, 5.847, 10.479], [10.676, 3.192, 2.976], [12.609, 14.434, 8.989], [0.554, 3.232, 13.538], [7.968, 0.333, 5.165], [5.54, 11.199, 3.029], [1.957, 0.125, 0.275], [13.103, 0.248, 1.916], [10.299, 0.628, 9.419], [3.598, 10.7, 6.02], [12.369, 0.857, 14.107], [0.724, 8.71, 13.902], [11.643, 5.055, 1.831], [9.676, 11.683, 13.368], [1.649, 13.902, 4.355], [1.657, 4.754, 11.841], [0.389, 12.441, 5.955], [8.414, 2.615, 6.105], [10.104, 6.717, 5.418], [13.214, 1.343, 5.767], [11.641, 12.961, 14.18], [6.175, 13.979, 10.311], [10.74, 9.553, 7.522], [6.292, 13.434, 6.451], [4.482, 14.135, 0.006], [9.448, 4.386, 4.75], [8.435, 3.181, 11.596], [12.749, 13.6, 6.64], [9.92, 10.12, 11.434], [0.735, 13.557, 2.125], [9.197, 10.954, 4.92], [7.664, 7.479, 12.285], [9.819, 4.125, 9.802], [9.648, 6.362, 1.316]], "Sb": [[6.024, 2.306, 10.871], [0.323, 3.636, 3.348], [6.635, 3.66, 7.73], [9.323, 12.883, 8.534], [8.068, 9.643, 6.951], [4.269, 12.969, 4.669], [2.066, 11.461, 9.862], [10.767, 7.624, 12.091], [7.882, 6.186, 3.306], [12.522, 3.425, 7.23], [8.46, 5.118, 13.56], [4.435, 2.929, 5.991], [10.182, 1.196, 12.025], [0.599, 8.154, 4.194], [9.402, 6.746, 9.593], [1.328, 1.831, 5.434], [0.203, 0.674, 12.73], [7.966, 14.228, 2.475], [14.121, 11.151, 2.197], [13.161, 5.128, 14.092], [13.867, 2.228, 9.483], [10.094, 13.327, 5.834], [4.214, 6.878, 8.428], [3.016, 7.032, 5.463], [6.785, 3.587, 2.647], [11.941, 3.408, 11.288]], "Te": [[3.938, 13.16, 11.528], [4.947, 2.462, 13.463], [11.656, 9.96, 5.092], [7.545, 13.135, 13.218], [5.18, 0.568, 2.526], [7.456, 9.861, 10.583], [5.001, 0.541, 8.041], [2.036, 9.657, 2.269], [0.975, 5.33, 6.887], [9.025, 2.451, 1.078], [4.341, 6.25, 0.542], [1.666, 13.543, 7.971], [2.829, 3.049, 10.127], [7.289, 6.309, 7.002], [2.904, 8.79, 12.205], [5.169, 9.059, 4.616], [4.221, 11.485, 0.759], [4.282, 10.259, 8.532], [12.519, 6.085, 4.06], [5.657, 6.003, 11.025], [0.764, 6.427, 0.831], [0.272, 9.339, 8.304], [2.065, 2.679, 1.182], [10.884, 8.683, 1.359], [13.674, 11.289, 13.922], [13.066, 12.418, 10.576], [6.86, 8.77, 0.063], [13.634, 8.183, 11.651], [3.999, 4.876, 3.921], [11.617, 7.067, 7.851], [11.178, 12.976, 2.345]]}}, "structure_relaxed_by_dft": {"cubic_cell_side_angstrom": 14.575, "positions_angstrom": {"Ge": [[3.577, 6.168, 12.614], [3.056, 4.302, 8.029], [12.771, 1.971, 3.432], [8.052, 11.561, 2.757], [6.949, 11.453, 8.161], [1.734, 7.452, 9.554], [11.054, 11.219, 9.481], [10.054, 2.597, 8.012], [5.837, 11.207, 13.013], [6.097, 4.504, 0.317], [1.249, 10.229, 6.234], [9.063, 10.319, 0.749], [14.453, 5.883, 10.364], [10.713, 3.231, 3.052], [12.588, 14.482, 9.016], [0.502, 3.163, 13.605], [8.059, 0.399, 5.114], [5.53, 11.223, 3.033], [1.957, 0.081, 0.26], [13.194, 0.207, 1.886], [10.285, 0.652, 9.476], [3.672, 10.757, 6.022], [12.519, 0.847, 14.122], [0.601, 8.692, 13.666], [11.629, 5.085, 1.812], [9.755, 11.712, 13.413], [1.665, 13.955, 4.423], [1.582, 4.726, 11.915], [0.449, 12.588, 6.141], [8.46, 2.677, 6.114], [10.559, 6.801, 5.386], [13.177, 1.376, 5.731], [11.715, 13.02, 14.184], [6.578, 14.338, 10.508], [10.964, 9.669, 7.48], [6.462, 13.41, 6.379], [4.44, 14.074, 0.04], [9.605, 4.489, 4.902], [8.54, 3.285, 11.739], [12.781, 13.707, 6.637], [9.858, 10.193, 11.417], [0.766, 13.588, 2.168], [9.465, 11.048, 4.813], [7.679, 7.59, 12.462], [9.864, 4.231, 9.866], [9.602, 6.431, 1.428]], "Sb": [[6.107, 2.501, 10.96], [0.359, 3.602, 3.305], [6.533, 3.719, 7.597], [9.193, 12.982, 8.659], [8.373, 9.501, 6.694], [4.343, 13.092, 4.673], [2.424, 11.714, 9.979], [10.489, 7.641, 12.108], [7.905, 6.197, 3.608], [12.49, 3.402, 7.28], [8.413, 5.19, 13.729], [4.277, 2.797, 6.095], [10.304, 1.221, 12.057], [0.454, 8.334, 4.561], [9.501, 6.843, 9.431], [1.225, 1.848, 5.461], [0.287, 0.586, 12.761], [8.073, 14.309, 2.451], [14.177, 11.18, 2.182], [13.1, 5.026, 14.11], [13.938, 2.159, 9.415], [10.129, 13.391, 5.959], [4.241, 6.724, 8.464], [2.813, 6.895, 5.672], [6.727, 3.664, 2.804], [12.064, 3.422, 11.234]], "Te": [[4.225, 13.4, 11.591], [5.039, 2.476, 13.583], [12.024, 10.121, 5.095], [7.655, 13.232, 13.505], [5.174, 0.532, 2.539], [7.324, 10.032, 10.756], [5.419, 0.501, 8.127], [1.906, 9.6, 2.453], [0.834, 5.173, 6.854], [8.924, 2.517, 1.213], [4.319, 6.417, 0.534], [1.778, 13.746, 8.118], [2.761, 2.959, 10.269], [6.733, 6.327, 6.572], [2.82, 8.611, 11.863], [5.073, 9.044, 4.549], [4.061, 11.476, 0.825], [4.363, 10.145, 8.492], [12.794, 6.057, 3.968], [5.778, 6.02, 11.116], [0.617, 6.475, 0.656], [0.386, 9.617, 8.62], [2.11, 2.659, 1.138], [11.006, 8.629, 1.182], [13.736, 11.256, 13.963], [13.035, 12.486, 10.653], [6.94, 8.888, 0.145], [13.48, 8.103, 11.603], [3.843, 4.774, 4.051], [11.903, 7.211, 7.931], [11.156, 13.077, 2.263]]}}, "run_times": ["melt and quench on a learned NEP in LAMMPS, and an anneal on PET-MAD-S 1.6, 6 runs (97 to 103 atoms): 783 to 1,374 s each on 4 vCPUs (AMD EPYC, Intel Xeon).", "r²SCAN+rVV10 relaxation in VASP, 6 runs (97 to 103 atoms): 366 to 1,130 s each on 16 vCPUs (AMD EPYC, Intel Xeon).", "r²SCAN response to a field in VASP, with no result, 3 runs: 85 to 90 s each on 16 vCPUs (AMD EPYC, Intel Xeon).", "r²SCAN+rVV10 elastic constants in VASP, 6 runs (97 to 103 atoms): 769 to 1,304 s each on 16 vCPUs (AMD EPYC, Intel Xeon).", "HSE06 levels in VASP, 4 runs (97 to 103 atoms): 165 to 256 s each on 16 vCPUs (AMD EPYC, Intel Xeon).", "r²SCAN optical spectrum in VASP, 4 runs (97 to 103 atoms): 386 to 613 s each on 16 vCPUs (AMD EPYC, Intel Xeon).", "r²SCAN response to a field in VASP (103 atoms): 3,960 s on 16 vCPUs (AMD EPYC).", "r²SCAN+rVV10 force constants in VASP (103 atoms): 377 s on 16 vCPUs (Intel Xeon)."]}